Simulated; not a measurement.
{"formula": "FeS2", "space_group": "Pa-3", "property": "the band gap in LAK, TASK, mTASK or HLE17, semilocal stand-ins for a hybrid", "method": {"name": "a meta-GGA made for gaps, starting from the crystal as relaxed in r²SCAN", "program": "VASP 6.6.1", "settings": {"functional": "LAK"}, "run_in": "LAK", "in_general": "Each meta-GGA is self-consistent on the ground state's structure and magnetic order, without spin–orbit coupling. Against measured gaps, our mean signed errors for s–p semiconductors and for insulators over 4.5 eV were: TASK +0.1 and −0.5 eV, mTASK +0.4 and +0.5, LAK −0.2 and −2.4, HLE17 −0.3 and −1.7, and r²SCAN −0.6 and −2.5. All were low for oxides with empty d shells, and TASK averaged −0.7 in oxides and fluorides. VASP gives the levels, and our own scripts find the band edges. Any check in GPAW calls Libxc through a wrapper of our own for LAK and HLE17, and makes some of its PAW files afresh."}, "structure": {"cell": {"a": 5.403}, "sites": [["Fe", "4a", 0, 0, 0], ["S", "8c", 0.385, 0.385, 0.385]], "relaxed_in": "r²SCAN", "starting_structure": "a measured one from the Crystallography Open Database"}, "values": {"band_gap_in_LAK_in_eV": 1.16, "excess_of_the_least_direct_gap_over_the_band_gap_in_LAK_in_eV": 0.06}, "notes_on_the_results": {"notes": ["Band gap in LAK, by VASP, on the structure that r²SCAN gave: 1.16 eV, indirect, from a point near k = (0.44, 0, 0) to Γ. The least direct gap is 1.23 eV, at Γ. Here k is in the reciprocal axes of the conventional cell.", "Band gap in r²SCAN itself, by our DFT code in the ground state: 0.91 eV, indirect, from a point near k = (0.45, 0, 0) to Γ."]}, "run_times": {"this_calculation": ["VASP, LAK ground state and band-edge search (12 atoms, 108 k-points): 4.8 min on 16 vCPUs (AMD EPYC)."]}}